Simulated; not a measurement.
{"formula": "Ba2Au4GaSi3", "space_group": "P-4m2", "property": "relaxed structure and formation energy", "method": {"name": "r²SCAN", "program": "our DFT code", "known_error": "On alloys and other crystals with few anions or none in our tests, it missed measured formation enthalpies by 0.05 eV per atom and volumes by 1.5% on average. Its competing phases and elements may have used any of our builds. Put on one zero, their energies agreed within 0.13 meV per atom in nine of ten, but about one magnetic run in fifty ended in another state."}, "notes": ["A learned potential took the relaxation's first steps, and DFT finished it. No distortion of lower symmetry was looked for, except any that an order of spins or orbitals brings, so the crystal may be unstable against one.", "The values with spin–orbit coupling rest on a further run, with no atom moved. All the others leave it out. In our tests on six compounds, our DFT code and VASP differed by 0.01 eV per atom on average in the coupling's effect on the formation energy.", "The hull is built from a list of measured and predicted phases of these elements, in the same method. Most of those were relaxed by a learned potential and then loosely by DFT, which in a few left the potential's cell as it was.", "In our tests the cohesive energies of 22 transition metals missed by 0.4 eV per atom on average, and a compound carries its elements' errors in proportion.", "The states at the Fermi level are averaged over about 0.1 eV.", "A label such as Au1 counts that element's sites, in the structure's order.", "The formation energy is relative to bcc Ba, fcc Au, α-Ga and diamond Si.", "Our list of phases has no other structure of this formula, so none was compared."], "structure": {"cell": {"a": 4.54, "c": 10.483}, "sites": [["Ba", "2g", 0, 0.5, 0.2494], ["Au", "1a", 0, 0, 0], ["Au", "1b", 0.5, 0.5, 0], ["Au", "2g", 0, 0.5, 0.6268], ["Ga", "1c", 0.5, 0.5, 0.5], ["Si", "1d", 0, 0, 0.5], ["Si", "2g", 0, 0.5, 0.8756]], "relaxed_in": "r²SCAN", "before_relaxation": {"source": "a calculated one from the Alexandria database", "space_group": "P-4m2", "cell": {"a": 4.613, "c": 10.436}, "sites": [["Ba", "2g", 0, 0.5, 0.2496], ["Au", "1a", 0, 0, 0], ["Au", "1b", 0.5, 0.5, 0], ["Au", "2g", 0, 0.5, 0.6291], ["Ga", "1c", 0.5, 0.5, 0.5], ["Si", "1d", 0, 0, 0.5], ["Si", "2g", 0, 0.5, 0.8782]]}}, "values": {"formation_energy_eV_per_atom": -0.513, "energy_above_hull_meV_per_atom": 41, "cohesive_energy_eV_per_atom": 3.97, "band_gap_eV": 0.0, "states_at_fermi_level_per_eV_per_atom": 0.43, "unenhanced_sommerfeld_coefficient_mJ_per_K2_per_mol_of_atoms": 1.01, "density_g_per_cm3": 9.35, "volume_Å3_per_atom": 21.61, "magnetic_order": "none", "formation_energy_with_spin_orbit_eV_per_atom": -0.536, "band_gap_with_spin_orbit_eV": 0.0, "states_at_fermi_level_with_spin_orbit_per_eV_per_atom": 0.43, "dimensions_of_bonding": 3, "is_polar": false, "nearest_neighbours_Å": {"Au–Si": 2.61, "Au–Ga": 2.63, "Ba–Au": 3.46}, "neighbours": {"Ba": "8 Au at 3.46 Å, 6 Si at 3.47 Å and 2 Ga at 3.47 Å [1 more Si at 3.92 Å]", "Au1 and Au2": "4 Si at 2.62 Å, 4 Au at 3.21 Å and 4 Ba at 3.46 Å", "Au3": "3 Si (1 at 2.61 and 2 at 2.63 Å), 2 Ga at 2.63 Å and 4 Ba at 3.46 Å", "Ga": "4 Au at 2.63 Å, 4 Si at 3.21 Å and 4 Ba at 3.47 Å", "Si1": "4 Au at 2.63 Å, 4 Ga at 3.21 Å and 4 Ba at 3.47 Å", "Si2": "5 Au (1 at 2.61 and 4 at 2.62 Å) and 4 Ba at 3.47 Å [1 more Ba at 3.92 Å]"}, "lowest_mixture_of_other_formulas": [{"formula": "BaAu3Si", "space_group": "P4/nmm", "share_of_atoms": 0.552, "formation_energy_eV_per_atom": -0.612, "structure_is_from": "OQMD"}, {"formula": "Ba4Au3Si20", "space_group": "Pm-3n", "share_of_atoms": 0.203, "formation_energy_eV_per_atom": -0.325, "structure_is_from": "the Materials Project"}, {"formula": "BaAuGa3", "space_group": "Cmcm", "share_of_atoms": 0.167, "formation_energy_eV_per_atom": -0.594, "structure_is_by_analogy": true}, {"formula": "Ba2AuSi3", "space_group": "Fddd", "share_of_atoms": 0.079, "formation_energy_eV_per_atom": -0.658, "structure_is_by_analogy": true}], "energy_above_that_mixture_meV_per_atom": 41}, "notes_on_the_results": {"notes": ["No lower state came from starting with parallel spins."]}, "run_times": {"relaxation_and_ground_state": ["The learned potential PET-MAD, first guess at the structure, which DFT may not use (10 atoms): 14 s on 4 vCPUs (AMD EPYC).", "Our DFT code, r²SCAN single point, 5 runs (10 atoms): from 11 s (144 k-points, light settings) to 24 s (384 k-points) on 4 vCPUs (AMD EPYC), summing to 89 s.", "Our DFT code, r²SCAN relaxation, 2 runs (10 atoms): 10 s (192 k-points, 5 steps) and 13 s (384 k-points, 4 steps) on 16 vCPUs (AMD EPYC).", "Our DFT code, r²SCAN single point with band energies (10 atoms, 196 k-points, bands at 121 k-points): 11 s on 16 vCPUs (AMD EPYC).", "Our DFT code, r²SCAN single point with density of states (10 atoms, 147 k-points, 1,176-point k-mesh for the density of states): 17 s on 16 vCPUs (AMD EPYC).", "Our DFT code, r²SCAN+SOC single point with density of states (10 atoms, 147 k-points, 1,176-point k-mesh for the density of states): 42 s on 16 vCPUs (AMD EPYC).", "Together these used 32 vCPU-minutes."]}}